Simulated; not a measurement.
{"property": "capture of carriers at a defect's level", "host": "Hf₀.₅Zr₀.₅O₂ in hafnia's polar orthorhombic form, with Hf and Zr in alternate (001) planes", "formula": "HfZrO4", "space_group": "Pc", "defect": "N on a site of O", "symbol": "N_O", "level": "(+6/+5)", "series": ["Capture at the levels of N_O in Hf₀.₅Zr₀.₅O₂ in hafnia's polar orthorhombic form, with Hf and Zr in alternate (001) planes", "Capture at the (+6/+5) level of N_O in Hf₀.₅Zr₀.₅O₂ in hafnia's polar orthorhombic form, with Hf and Zr in alternate (001) planes, alone and with a neighbouring defect", "Capture at the (+6/+5) level of defects on a site of O in Hf₀.₅Zr₀.₅O₂ in hafnia's polar orthorhombic form, with Hf and Zr in alternate (001) planes", "Capture at the (+6/+5) level of N on an anion's site, in several hosts"], "method": "Every value is calculated by DFT, and not measured, in our plane-wave PAW DFT code. Each is under its method's name: the screened hybrid HSE06; DD-r²SCAN, which is r²SCAN with a share of 1/ε∞ = 0.205 of unscreened exact exchange; the middle-range hybrid HISS; or plain r²SCAN, whose gap is too narrow. The cell has 144 sites, on r²SCAN's lattice, with one mean-value k-point and smooth cutoffs centred on 510 eV (HSE06 and HISS) and 540 eV (DD-r²SCAN and r²SCAN). Each charge's start came from a search of many sites, shapes and spins in r²SCAN and HSE06, on an earlier build. HSE06 relaxed those starts. To find two states that a downhill path joins, one charge's structure is then given the other charge and relaxed. Each method relaxed both states at those spins, and followed each along the line through the minima, with closed shells kept unpolarised. Lower electronic states were searched for at both minima's structures, and not at the other points. The points take a looser SCF tolerance than the default, which moved a test's energy by under 0.2 meV. Where the carrier leaves its orbital on the defect, the difference of the two curves is extended as a straight line. Levels have Kumagai and Oba's correction (Phys. Rev. B 89, 195205), and count from that method's own band edges. The ions beyond the cell are added, as a second vibration that a point charge displaces, to the relaxation energies, Huang–Rhys factors, light, barriers and cross-sections. Cross-sections follow Alkauskas, Yan and Van de Walle (Phys. Rev. B 90, 075202), on each method's anharmonic curves. All take HSE06's electron–phonon coupling with the bands within 26 meV of the edge, uncorrected for the cell's charge, and a point charge's Sommerfeld factor at HSE06's harmonic mean mass. That analysis is by our own code. There is no spin–orbit coupling, dispersion term, vibrational entropy or narrowing of the gap by vibrations.", "lab_check": {"result": "This kind missed most of the marks that were set before it was compared with measurements. Only its levels passed. The figures are HSE06's, mostly for Si, Ge and GaN, and no gate oxide or silicon nitride was checked.", "levels": "Passed in HSE06 and DD-r²SCAN, and missed in the other two. 55 of 57 were found, and missed by 0.13 eV on average (10% of the gap), and by up to 0.67. DD-r²SCAN's missed by 0.13, HISS's by 0.18 and r²SCAN's by 0.28. Differences within a host missed by 0.14 eV, which is 90% of their mean size, though those over 0.2 eV had the right sign in 93% of pairs. The only three in oxides (Ga₂O₃ and ZnO) were all about 0.4 eV too shallow (34 to 71% of their depth). HSE06's gaps of GaN and AlN are 8% too narrow, and the other hybrids' 5 to 16% too wide. Oxides' gaps may be further off.", "relaxation_energies": "Missed. 20 were too large by 0.17 eV on average (53% of the measured mean), as an offset and not a factor, and the other hybrids' were larger still. In GaN about 0.07 eV of that comes from how the measured ones are defined. Changes within a host were good to 28%, and those over 0.1 eV had the right sign in 96% of pairs. Ten phonon energies were 37% too low, largely as they leave out the ions beyond the cell.", "light": "Missed. All 16 energies were too low, by 0.45 eV on average (17%; DD-r²SCAN's missed by 12% and HISS's by 11%) and by up to 1.3 in ZnO, though changes over 0.2 eV within a host all had the right sign. Ten widths in GaN were within 11% on average, but their order was unreliable.", "cross_sections": "Missed badly. 30 of 44 got a value. The 16 that release under three times their relaxation energy were off by a median factor of 10, and by up to 10⁵. The other 14 were off by a median factor of about 6,000, and by up to 10¹⁰ or more, nearly all too low, as were all 7 at attractive centres.", "barriers": "Missed. The cross-sections' own had a value for only 11, which missed by 0.02 eV on average, or as much as their size. Of the 16 classical barriers on the curves, 8 were under 0.1 eV, and the rest were 0.12 to 2.3 eV. So a high barrier or a small cross-section here doesn't show that the real capture is slow."}, "known_error": "A random sample, of 69 levels of 25 defects, was repeated in HSE06 in a cell about twice as large, at one k-point. In gaps over 2 eV the levels moved by 0.3% of the gap on average, the relaxation energies by 1.5% of their mean and the barriers by 5% of theirs. In narrower gaps those were 1.3%, 7% and 27%, the last mostly in a few cases. Cross-sections typically moved under twofold, but at worst by over 10⁵ (in Ge). By the later, fuller set of those repeats, about one in nine distances between the minima, and one in seven Huang–Rhys factors, moved by 10% or more. Searching 26 crossings in all coordinates changed their barriers by about 20% of their mean, and lowered 5 by over 0.1 eV. In a small cell, VASP's HSE06 repeated 172 sums of the two relaxation energies to 0.3% of their mean in the wider gaps, and to 0.5% in the narrower. In one more it ended in another electronic state, and was 55% higher. A barrier that rests on an extended curve is rough. Searching 61 defects again, with three times the random moves, found a lower state at 7 of their 183 stable charges (4%).", "definitions": "Q is the mass-weighted distance along the straight line from the higher charge's minimum (x = 0) to the lower's (x = 1). A charge's relaxation energy is its energy at the other's structure above its own minimum. Its phonon energy is from the cell's curvature along Q about that minimum, and its Huang–Rhys factor counts the phonons in its relaxation. A barrier on the curves is the least classical energy at which the two states meet, with the carrier at its band's edge. Tunnelling or a crossing off the line can make a real activation energy far lower, and a repulsive centre's field adds to it. Marcus's is (released − λ)²/4λ, for the mean relaxation energy λ, where the two are within twofold. A capture is inverted if it releases more than the final charge's relaxation energy. Light's energies are vertical ones, between the level and that band's edge. They're given where they lie in the gap and both charges keep the carrier on the defect, and don't show that it glows. A width is at half height, for a Gaussian. It takes one vibration along the line for all those in the cell, and so is narrower than they would give wherever soft and stiff ones both take part. A cross-section is for direct capture by many phonons alone, into one final structure, and is the coefficient over √(3kT/m), with the density-of-states mass. It leaves out capture through excited or hydrogen-like states, other vibrations, Auger capture and light, so a real one can be far larger. The carrier is taken to be in its band, though many oxides trap holes by themselves. A host's atom between the sites, with an empty site beside it, has sometimes just swung aside by about 1 Å, with its bonds whole. A small v is a vacancy.", "notes_with_values_in_HSE06_unless_they_name_another_method": ["In this host HSE06 traps a hole with no defect, about 0.35 eV from its band's edge. So a defect binds one only by as much as its level is deeper than that.", "Some of these results are doubtful; see the notes after them."], "band_gap_eV": {"HSE06": 5.62, "DD-r²SCAN": 6.33, "HISS": 6.49, "r²SCAN": 4.47}, "level_above_valence_band_eV": {"HSE06": 0.07, "DD-r²SCAN": 0.47, "HISS": 0.57, "r²SCAN": -0.55}, "distance_between_the_minima_u½Å": {"HSE06": 3.5, "DD-r²SCAN": 3.6, "HISS": 3.69, "r²SCAN": 2.79}, "longest_move_of_an_atom_Å": {"HSE06": 0.17, "DD-r²SCAN": 0.18, "HISS": 0.18, "r²SCAN": 0.14}, "part_of_each_relaxation_energy_from_ions_beyond_the_cell_eV": 0.29, "states": [{"charge": 6, "net_spin_μB": 1, "structure_in_HSE06": "One O lies between the sites, with 1 N at 1.37 Å, 2 Zr at 2.17 to 2.36 Å and 3 O at 2.21 to 2.66 Å. One N lies between the sites, with 3 O at 1.37 to 1.39 Å, 1 Hf at 2.21 Å and 2 Zr at 2.65 to 2.83 Å. A 4-fold site of O is empty, 1.44 Å from the O and 1.47 Å from the N. A 4-fold site of O is empty, 1.31 Å from the O and 2.63 Å from the N. The two empty sites are 2.56 Å apart. Those two atoms are 1.37 Å apart. Of the host's other atoms, these have drawn together: Zr–O from 3.23 to 2.40 Å and Hf–O from 3.28 to 2.38 Å.", "relaxation_is_a_rough_one_from_an_extended_curve_in": "HSE06, DD-r²SCAN and r²SCAN", "relaxation_energy_eV": {"HSE06": 1.08, "DD-r²SCAN": 1.23, "HISS": 1.38, "r²SCAN": 0.62}, "phonon_energy_meV": {"HSE06": 25, "DD-r²SCAN": 25, "HISS": 26, "r²SCAN": 21}, "Huang_Rhys_factor": {"HSE06": 36.0, "DD-r²SCAN": 41.0, "HISS": 45.0, "r²SCAN": 19.0}}, {"charge": 5, "net_spin_μB": 0, "structure_in_HSE06": "One O lies between the sites, with 1 N at 1.37 Å, 2 Zr at 2.17 to 2.36 Å and 3 O at 2.21 to 2.67 Å. One N lies between the sites, with 3 O at 1.37 to 1.39 Å, 1 Hf at 2.21 Å and 2 Zr at 2.65 to 2.83 Å. A 4-fold site of O is empty, 1.42 Å from the O and 1.47 Å from the N. A 4-fold site of O is empty, 1.32 Å from the O and 2.63 Å from the N. The two empty sites are 2.56 Å apart. Those two atoms are 1.37 Å apart. Of the host's other atoms, these have drawn together: Zr–O from 3.23 to 2.40 Å and Hf–O from 3.28 to 2.44 Å.", "relaxation_energy_eV": {"HSE06": 1.3, "DD-r²SCAN": 1.37, "HISS": 1.45, "r²SCAN": 0.99}, "phonon_energy_meV": {"HSE06": 27, "DD-r²SCAN": 27, "HISS": 28, "r²SCAN": 28}, "Huang_Rhys_factor": {"HSE06": 41.0, "DD-r²SCAN": 43.0, "HISS": 45.0, "r²SCAN": 28.0}}], "electron_capture": {"reaction": "N_O(+6) + e⁻ → N_O(+5)", "centre": "attractive", "energy_released_eV": {"HSE06": 5.55, "DD-r²SCAN": 5.86, "HISS": 5.92, "r²SCAN": 5.02}, "barrier_on_the_curves_eV": {"HSE06": "over 2.5", "DD-r²SCAN": "over 2.5", "HISS": "over 2.5", "r²SCAN": "over 2.5"}, "Marcus's_barrier_eV": {"HSE06": "over 2.5", "DD-r²SCAN": "over 2.5", "HISS": "over 2.5", "r²SCAN": "over 2.5"}, "emitted_light_eV": {"HSE06": 4.25, "DD-r²SCAN": 4.49, "HISS": 4.47, "r²SCAN": 4.03}, "its_width_at_0_K_eV": {"HSE06": 0.53, "DD-r²SCAN": 0.53, "HISS": 0.54, "r²SCAN": 0.51}, "doubts_on_the_cross_section": "In HSE06 the capture releases over three times its relaxation energy, where one vibration gives far too little, and other routes usually take over. An attractive centre often captures much faster through its hydrogen-like states.", "direct_multiphonon_cross_section_at_300_K_cm²": {"HSE06": "under 1e-24", "DD-r²SCAN": "under 1e-24", "HISS": "under 1e-24", "r²SCAN": "under 1e-24"}, "in_HSE06": {"coupling_eV_per_u½Å": 0.007, "coupling_taken_at": "N_O(+6)", "Sommerfeld_factor_at_300_K": 55.0}}, "hole_capture": {"reaction": "N_O(+5) + h⁺ → N_O(+6)", "centre": "repulsive", "energy_released_eV": {"HSE06": 0.07, "DD-r²SCAN": 0.47, "HISS": 0.57, "r²SCAN": -0.55}, "Marcus's_barrier_eV": {"HSE06": 0.27, "DD-r²SCAN": 0.13, "HISS": 0.13, "r²SCAN": 0.57}, "absorbed_light_that_frees_the_carrier_eV": {"HSE06": 1.37, "DD-r²SCAN": 1.84, "HISS": 2.02, "r²SCAN": 0.44}, "doubts_on_the_cross_section": "A point charge overstates the repulsion of so heavy or weakly screened a carrier.", "direct_multiphonon_cross_section_at_300_K_cm²": {"HSE06": "under 1e-24", "DD-r²SCAN": 1.7e-23, "HISS": 1.7e-23, "r²SCAN": "under 1e-24"}, "in_HSE06": {"coupling_eV_per_u½Å": 0.032, "coupling_taken_at": "N_O(+6)", "Sommerfeld_factor_at_300_K": 6.6e-08}}, "agreement_between_methods": {"the_level_lies": {"in the gap's lower half": "HSE06, DD-r²SCAN and HISS", "outside the gap": "r²SCAN"}, "the_lower_barrier_on_the_curves_is": {"the hole's": "HSE06, DD-r²SCAN, HISS and r²SCAN"}, "the_electron's_capture_is": {"inverted": "HSE06, DD-r²SCAN, HISS and r²SCAN"}, "the_hole's_capture_is": {"not inverted": "HSE06, DD-r²SCAN, HISS and r²SCAN"}, "range_of_λ_among_the_hybrids_as_percent_of_its_mean": 17}, "atoms_in_HSE06": {"orbital_that_takes_the_carrier": "By Löwdin's projections at x = 0.5 and one k-point, which can make like atoms differ, it has 66% on O10 (mostly p), 7% on O12 (mostly p) and 6% on O9 (mostly p), and 83% on the half of the atoms that is furthest from the defect.", "bonds_and_near_distances_that_change_most_Å_from_+6_to_+5": ["O10–Hf5 2.289 → 2.130", "Zr3–O10 2.325 → 2.188", "O8–Hf4 2.144 → 2.274", "O10–Hf4 2.160 → 2.031", "Zr3–O4 2.200 → 2.297", "Hf5–O11 2.059 → 2.139"], "columns": "atom | place at x = 0, in Å from the defect's middle | move to x = 1, in Å | moments at x = 0 and 1, in μB | Bader charges likewise", "about_those_places": "The cell is periodic, and some of these atoms lie nearer to each other, or to the defect's middle, by their images in the next cell than by these places."}, "curves_in_HSE06": {"columns": "x | Q in u½Å | the cell's energy in eV above its own minimum, of N_O(+6) | of N_O(+5). Brackets mark a point that the curve leaves out, as one charge's electrons are changing their state there or before it, and a dash one that wasn't obtained.", "points": ["-1.67 | -5.85 | 2.602 | 6.625", "-1.23 | -4.30 | 1.401 | 4.705", "-0.81 | -2.83 | 0.602 | 3.161", "-0.40 | -1.39 | 0.145 | 1.935", "0.00 | 0.00 | 0.000 | 1.016", "0.25 | 0.87 | 0.056 | 0.582", "0.50 | 1.75 | 0.218 | 0.264", "0.75 | 2.62 | 0.464 | 0.067", "1.00 | 3.50 | (0.676) | 0.000", "1.36 | 4.77 | (0.813) | 0.149", "1.72 | 6.03 | (1.244) | 0.613", "2.08 | 7.27 | – | 1.416", "2.44 | 8.53 | – | 2.619"]}, "host_crystal": {"primitive_cell_Å": ["0.0000 5.0511 0.0000", "-0.0077 0.0000 5.0781", "5.2654 0.0000 -0.0080"], "supercell_matrix": [[-2, 1, -1], [1, -2, -1], [-1, -2, 1]], "nearest_image_Å": 12.5, "means_over_directions_in_r²SCAN": {"optical_permittivity": 4.88, "static_permittivity": 23.6, "mean_longitudinal_optical_phonon_meV": 83}, "masses_of_one_band_and_valley_in_HSE06": {"electron": {"density_of_states": 1.8, "harmonic_mean": 1.8}, "hole": {"density_of_states": 2.5, "harmonic_mean": 1.7}}}, "notes_on_the_results": {"notes_with_values_in_HSE06_unless_they_name_another_method": ["In N_O(+6), N has left its site.", "N_O(+6) is never the lowest charge (a negative U), by at least 0.43 eV: +7 and +5 are equal at 0.49 eV from the valence band's edge.", "In N_O(+5), N has left its site.", "In HSE06, DD-r²SCAN, HISS and r²SCAN the charge correction of N_O(+6) is large or fits poorly, so the level is less sure.", "In HSE06, DD-r²SCAN, HISS and r²SCAN the charge correction of N_O(+5) is large or fits poorly, so the level is less sure.", "In r²SCAN the level lies outside the gap, so one of the two charges would give up its carrier to a band.", "At charges of +5 and above the search for structures is much less sure in this polar host.", "With no defect, this host traps two holes in HSE06 as an O–O bond, and this level is little deeper than that, if at all. "]}, "run_times": ["HSE06 relaxation and search for lower electronic states in our DFT code, 3 runs (144 atoms): 27 to 43 s each on one H100.", "HSE06 in our DFT code: both charges' relaxations, the points of both curves, and the searches for lower electronic states (144 atoms): 229 s on one H100.", "HSE06 relaxation of the perfect supercell, and band edges in the primitive cell, in our DFT code (144 atoms): 24 s on one H200.", "HSE06 electron–phonon couplings with the band edges in our DFT code (144 atoms): 110 s on one H100.", "DD-r²SCAN in our DFT code: both charges' relaxations, the points of both curves, and the searches for lower electronic states (144 atoms): 313 s on one H100.", "DD-r²SCAN relaxation of the perfect supercell, and band edges in the primitive cell, in our DFT code (144 atoms): 24 s on one H200.", "HISS in our DFT code: both charges' relaxations, the points of both curves, and the searches for lower electronic states (144 atoms): 282 s on one H100.", "HISS relaxation of the perfect supercell, and band edges in the primitive cell, in our DFT code (144 atoms): 34 s on one H200.", "r²SCAN in our DFT code: both charges' relaxations, the points of both curves, and the searches for lower electronic states (144 atoms): 993 s on 32 vCPUs (AMD EPYC 9755).", "r²SCAN relaxation of the perfect supercell, and band edges in the primitive cell, in our DFT code (144 atoms): 17 s on 32 vCPUs (AMD EPYC)."]}